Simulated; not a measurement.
{"step": "Mo(NH2)F3* → Mo(NH)F3* + H*", "face": "β-Mo₂N(001)", "about": "Part of a network of reactions for the thermal atomic layer deposition of Mo2N on itself. The slab was cut from the crystal at rev-vdW-DF2's lattice (a = 4.244, c = 7.987 Å), and is 10.3 Å thick, with its lowest 67% of atoms held and Mo and N outermost. In rev-vdW-DF2 it had the lowest surface energy of 12 endings with the film's own formula, of 8 low-index faces that aren't polar, each in its smallest cell. In rev-vdW-DF2's tests of this slab with Cl, CO and an adatom, a finer k-mesh than the energies' moved an energy of adsorption by up to 0.03 eV (1.3%), a wider cell (where the site was the same) by 0.01 eV (0.4%), and more held layers by 0.01 eV (0.6%), where the percentages are of those energies' mean size. In rev-vdW-DF2 3.5% of the bulk crystal's phonon modes are imaginary, down to 125i cm⁻¹, so it may distort, though this slab didn't. By that functional's static energies this ending would take up more N wherever the film is stable, so a lone fragment here binds to a face that would probably be partly covered. Vibrations are taken on a rigid slab, so by the reduced mass the stretch of a bond to one of its N, other than H's, can be a quarter or more too low. The film is taken to be this form of the crystal, though it may grow in another, or be amorphous.", "method": "Plane-wave PAW DFT in our DFT code. rev-vdW-DF2 made the structures and vibrations, from starts that learned potentials proposed, and r²SCAN+rVV10, optB88-vdW and RPBE are single points on those structures. optB88-vdW is close kin to rev-vdW-DF2, so their agreement shows little, and RPBE has no dispersion, so it binds large fragments too weakly. A star marks what is adsorbed. Each fragment is alone in its cell on a clean face, where a film that grows is crowded and rough. Energies are electronic, with no zero-point energy unless they say so. The slab is Mo72N36, with its lowest 72 atoms held, in a cell of 1.08 nm² by 25 Å, with a dipole correction. Its k-mesh is 2×2 shifted for structures and 3×3 shifted for energies, which are extrapolated from a Gaussian smearing of 0.2 eV. Each energy had a search for lower electronic states. rev-vdW-DF2's also tested for a magnet, and the other methods have spin only where it found one. Wavenumbers are with the slab held still, so by the reduced mass the stretch of a bond to one of its atoms is too low, by up to about half where that atom is much the lighter. Reactants and products are each at their lowest found, and apart, from runs that aren't among those timed here. Atoms count as bonded within 1.22 times the sum of their covalent radii plus 0.1 Å, and hollows of different stacking aren't told apart.", "search": "The learned potential PET-MAD began 18 scans and 40 guesses with the bonds half made, and refined the lowest, which it also tried at 24 other places. Another learned potential climbed from 32 copies of the lowest tops. DFT tried 1 of the lowest paths, and a lower one may exist. Moves between sites and conformers are taken to be faster than the step. One calculator jumped between all these structures, which is the likely cause of any warning on its trajectory's energy.", "known_errors": ["Against 15 barriers of small molecules on Ru, Rh, Ir and NiAl, derived from measurements (three are those of functionals that match molecular beams, one of them RPBE), the mean absolute error was 0.41 eV (46% of the mean size) in rev-vdW-DF2, 0.50 (55%) in r²SCAN+rVV10, 0.35 (39%) in optB88-vdW and 0.16 (18%) in RPBE. On average rev-vdW-DF2 put the 7 from the gas 0.56 eV (77%) too low, the 5 splittings on the surface 0.29 eV (31%) too low and the 3 recombinations 0.28 eV (22%) too high. In rev-vdW-DF2, 29 differences between them of over 0.2 eV (0.87 on average) were 58% off, and 86% had the right sign. So rev-vdW-DF2 missed our pass mark (0.2 eV and 25%, with differences under 50% off and 85% right in sign). RPBE met it. Trends between faces are barely tested. No measured case had a halogen, a precursor or a large ligand, or was on Mo or a silicide.", "In all 26 whole reactions that were checked against tabulated enthalpies (of metal halides, carbonyls and RuO₄), all four methods put the way from the gaseous precursor to the film too far uphill, by a mean 1.6 to 1.9 eV a molecule (47% to 57% of the mean size). Their spread doesn't show this error, and how it's shared among the steps is unknown.", "A random 162 steps were searched again on PET-MAD alone, about three times as hard and from another seed. In rev-vdW-DF2 its top was over 0.1 eV lower (about 14% of a typical barrier) in 24, and that much higher in 11. Only 10 of the lower ones were converged saddles that lead to the products, and those were at most 0.5 eV lower.", "As a test of the program alone, VASP made r²SCAN+rVV10 single points on the same structures for 1099 steps of smaller fragments without spin. Its barriers differed from our DFT code's by a mean 0.004 eV (0.6% of their mean size), and by at most 0.03."], "outcome": "The top is a saddle that was converged on DFT's forces, with a negative curvature along its mode. DFT relaxations from its two sides gave the structures before and after it. Those could stop at 0.05 eV/Å, so either may be a shelf and no true minimum.", "top_above_the_reactants_eV": {"rev-vdW-DF2": 1.12, "r²SCAN+rVV10": 1.45, "optB88-vdW": 1.17, "RPBE": 1.23, "range": "0.33 eV, 27% of their mean size (0.33 eV without RPBE)"}, "reaction_energy_eV": {"rev-vdW-DF2": -0.17, "r²SCAN+rVV10": 0.12, "optB88-vdW": -0.11, "RPBE": -0.05, "range": "0.29 eV, 258% of their mean size (0.29 eV without RPBE)", "signs": "differ"}, "rates": {"about": "By transition-state theory, at kT/h over the highest in free energy of the top and the two sides, with no tunnelling, diffusion or count of equivalent paths. Where two fragments meet, a constant is per site, and is to be multiplied by both coverages. The adsorbate's atoms vibrate harmonically on a rigid slab, with imaginary modes and those under 50 cm⁻¹ raised to that, which understates the entropy of what is loosely bound.", "°C": [200, 300, 400], "forward": {"rev-vdW-DF2_zero_point_change_to_the_top_eV": -0.2, "rev-vdW-DF2_prefactor_over_the_top_at_300_°C_per_s": "7.6e+12", "log10_rate_constant_per_s": {"rev-vdW-DF2": [3.0, 4.8, 6.1], "r²SCAN+rVV10": [-0.6, 1.8, 3.5], "optB88-vdW": [2.4, 4.3, 5.6], "RPBE": [1.8, 3.8, 5.2], "range": [3.6, 3.0, 2.6], "range_without_RPBE": [3.6, 3.0, 2.6]}}, "backward": {"rev-vdW-DF2_zero_point_change_to_the_top_eV": 0.01, "rev-vdW-DF2_prefactor_over_the_top_at_300_°C_per_s": "9.1e+12", "log10_rate_constant_per_s": {"rev-vdW-DF2": [-0.9, 1.5, 3.2], "r²SCAN+rVV10": [-1.4, 1.2, 2.9], "optB88-vdW": [-0.8, 1.6, 3.3], "RPBE": [-0.8, 1.6, 3.3], "range": [0.6, 0.4, 0.4], "range_without_RPBE": [0.6, 0.4, 0.4]}}}, "in_rev-vdW-DF2": {"apart": {"Mo(NH2)F3*": "Mo to 4 Mo; F to 1 Mo (×3); N to 1 Mo", "Mo(NH)F3*": "Mo to 4 Mo; F to 1 Mo (×3); N to 1 Mo", "H*": "H to 4 Mo"}, "along_the_path": {"before": {"eV_against_the_top_on_the_structures_mesh": -1.06, "parting_N5–H6_Å": 1.03, "bonded": "Mo to 4 Mo; F to 1 Mo (×3); N to 1 Mo"}, "top": {"eV_against_the_top_on_the_structures_mesh": 0.0, "parting_N5–H6_Å": 1.4, "bonded": "Mo to 4 Mo; F to 1 Mo (×3); N to 1 Mo; H to 1 Mo"}, "after": {"eV_against_the_top_on_the_structures_mesh": -1.25, "parting_N5–H6_Å": 2.88, "bonded": "Mo to 4 Mo; F to 1 Mo (×3); N to 1 Mo; H to 4 Mo"}}, "at_the_top": {"bonds_to_the_slab_Å": {"Mo1–Mo(s)": [2.75, 2.75, 2.81, 2.96], "F2–Mo(s)": [2.12], "F3–Mo(s)": [2.15], "F4–Mo(s)": [2.11], "N5–Mo(s)": [2.12], "H6–Mo(s)": [1.91]}, "own_bonds_Å": {"Mo1–F2": 2.02, "Mo1–F3": 2.05, "Mo1–F4": 2.04, "Mo1–N5": 1.92, "N5–H7": 1.03}, "bader_charge_e": -1.36, "bader_charges_e": {"Mo1": 1.41, "F2": -0.68, "F3": -0.69, "F4": -0.68, "N5": -1.1, "H6": 0.0, "H7": 0.38}, "work_function_eV": {"clean": 4.15, "with_it": 4.14}, "d_band_centre_of_the_bonded_atoms_when_clean_eV": -0.3, "largest_move_of_a_slab_atom_Å": 0.19, "wavenumbers_cm-1": "1312i 103 109 154 202 209 230 260 280 317 331 399 446 473 486 523 632 675 999 1348 3373", "structure_Å": "Mo1 0.00 0.00 1.67; F2 1.29 -1.54 1.90; F3 -1.49 -1.39 1.88; F4 -1.54 1.31 1.90; N5 1.31 1.39 1.86; H6 2.52 1.71 1.24; H7 1.32 2.18 2.52; Mo(s) -1.64 -1.54 -0.26; Mo(s) 1.34 1.45 -0.25; Mo(s) -1.59 1.38 -0.21; Mo(s) 1.26 -1.56 -0.22"}}, "doubts": ["Some of these results are doubtful; see the notes after them."], "notes_on_the_results": {"doubts": ["Mo(NH2)F3* has a moment in r²SCAN+rVV10 that differs from rev-vdW-DF2's by over 2 μB, so that energy may include the slab's own magnetism.", "The top had the program's warning on its electronic state: density in vacuum."]}, "run_times": ["a search for a fragment's poses with the learned potential PET-MAD (115 atoms): 1,162 s on 16 vCPUs (Intel Xeon).", "a search for a step's saddles with the learned potential PET-MAD (115 atoms): 1,027 s on 16 vCPUs (AMD EPYC).", "rev-vdW-DF2 search for a saddle and its ends in our DFT code, with the learned potential PET-MAD choosing the steps (115 atoms): 607 s on 16 vCPUs (AMD EPYC).", "rev-vdW-DF2 relaxation of a slab in our DFT code (108 atoms): 56 s on 16 vCPUs (AMD EPYC).", "rev-vdW-DF2 single point on a slab in our DFT code, with a search for lower electronic states, 3 runs (108 to 115 atoms): 35 to 536 s each on 16 vCPUs (AMD EPYC, Intel Xeon).", "r²SCAN+rVV10 single point on a slab in our DFT code, with a search for lower electronic states, 2 runs (108 to 115 atoms): 332 to 504 s each on 16 vCPUs (Intel Xeon).", "optB88-vdW single point on a slab in our DFT code, with a search for lower electronic states, 2 runs (108 to 115 atoms): 111 to 247 s each on 16 vCPUs (AMD EPYC, Intel Xeon).", "RPBE single point on a slab in our DFT code, with a search for lower electronic states, 2 runs (108 to 115 atoms): 76 to 180 s each on 16 vCPUs (Intel Xeon).", "searches for saddles and their ends with a learned potential, and not DFT (115 atoms): 36 s on one shared H100.", "rev-vdW-DF2 force constants of an adsorbate by finite differences in our DFT code, 2 runs (115 atoms): 677 to 1,103 s each on 16 vCPUs (Intel Xeon)."]}